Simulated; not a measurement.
{"formula": "Pt2Cu3Zn", "space_group": "Cmmm", "property": "electric field gradients and quadrupole couplings", "method": {"name": "r²SCAN", "program": "dft", "known_error": "These runs use's own PAW data, which differ from the ground state's."}, "notes": ["The gradients are for atoms at rest. Vzz is the tensor's principal value of largest size. A coupling is the size of eQVzz/h, for the isotope's tabulated quadrupole moment Q (Stone, IAEA, INDC(NDS)-0833, 2021). A site's number counts its element's sites in the structure's order.", "Spin–orbit coupling is left out, which can move the gradients at and beside Pt. In our tests it moved some heavy elements' by next to nothing, and Bi's in Bi₂Se₃ by over half.", "We haven't compared a gradient at Pt with measurement, so the known error doesn't cover it."], "caution": "Some of these results are doubtful; see the notes after them.", "values": {"sites": {"Pt": {"Vzz_1e21_V_per_m2": 4.27, "asymmetry": 0.47, "Vzz_axis": "along c"}, "Cu1": {"Vzz_1e21_V_per_m2": 5.23, "asymmetry": 0.15, "isotope": "63Cu", "quadrupole_coupling_size_MHz": 27.8, "highest_NQR_line_MHz": 14.0}, "Cu2": {"Vzz_1e21_V_per_m2": 2.74, "asymmetry": 0.01, "isotope": "63Cu", "quadrupole_coupling_size_MHz": 14.6, "highest_NQR_line_MHz": 7.28}, "Zn": {"Vzz_1e21_V_per_m2": 5.95, "asymmetry": 0.21, "isotope": "67Zn", "quadrupole_coupling_size_MHz": 17.6, "highest_NQR_line_MHz": 5.22}}}, "structure": {"cell": {"a": 3.754, "b": 11.242, "c": 3.729}, "sites": [["Pt", "4i", 0, 0.3404, 0], ["Cu", "2c", 0.5, 0, 0.5], ["Cu", "4j", 0, 0.1681, 0.5], ["Zn", "2a", 0, 0, 0]], "relaxed_in": "r²SCAN", "starting_structure": "a calculated one from the Alexandria database"}, "ground_state": {"method": "r²SCAN", "program": "dft", "energy_above_hull_meV_per_atom": 41, "magnetic_order": "none"}, "notes_on_the_results": {"notes": ["By Löwdin's projections in the DFT code, Pt's d orbitals hold 9.28 electrons, and dxy + dx²−y² − (dxz + dyz)/2 − dz² is −0.01, with z along the axis of Vzz. These counts move charge from anions to cations, so they compare only between sites with like neighbours, and to about 0.03 electron. A positive imbalance makes Vzz more positive, but uneven p orbitals, which aren't counted, often outweigh it.", "The gradient at Pt is what is left of large parts that cancel.", "At Cu1, Cu2 and Zn, a coarser mesh of k-points may change the gradient by up to a quarter, or by 0.04 × 10²¹ V/m² where it is small."]}, "run_times": {"this_property": ["r²SCAN single point with electric field gradients (6 atoms, 4,992 k-points): 2.7 min on 4 vCPUs (Intel Xeon).", "r²SCAN single point with electric field gradients on a coarser k-mesh as a check (6 atoms, 2,304 k-points): 42 s on 4 vCPUs (Intel Xeon).", "r²SCAN single point (6 atoms, 1,200 k-points): 62 s on 4 vCPUs (AMD EPYC).", "Together these used 18 vCPU-minutes."]}}